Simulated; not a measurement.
{"formula": "Rb3IrF6", "space_group": "C2/m", "property": "spin–orbit splittings at the band edges", "method": {"name": "r²SCAN with spin–orbit coupling", "program": "dft", "known_error": "In our tests on 11 semiconductors with no atom heavier than tellurium, r²SCAN's split-off energies were typically 5% under the measured ones (in Carrier and Wei, arXiv:cond-mat/0403409), while its gaps are usually too narrow, and its spin splittings have had only one test against measurement (Sakano et al., arXiv:1205.3005)."}, "notes": ["The bands, and so the gap, were made self-consistent with spin–orbit coupling, with no atom moved.", "The crystal has an inversion, which with time reversal keeps every level twofold, so no band's spins are split.", "Coordinates of k are in the reciprocal axes of the conventional cell.", "The remaining notes are on the crystal's structure and ground state.", "In our tests on compounds of Rh, Ir, Pd, Pt or Au with oxygen or a halogen, the gap in r²SCAN was typically 30 to 50% narrower than HSE06's, which may itself be too wide.", "With spin–orbit coupling a gap in r²SCAN is usually too narrow, so it needn't be nearer the real one than the gap without."], "values": {"r²SCAN_gap_without_the_coupling_eV": 3.12, "r²SCAN_gap_with_the_coupling_eV": 2.79, "valence_top_at": "zone-boundary point k = (0.5, 0.5, 0)", "conduction_bottom_at": "zone-boundary point k = (1, 0, 0)", "valence_split_off_energy_eV": 0.75, "valence_spin_splitting_meV": 0, "valence_spin_splitting_coefficient_α_eV_Å": 0, "conduction_spin_splitting_meV": 0, "conduction_spin_splitting_coefficient_α_eV_Å": 0}, "structure": {"cell": {"a": 10.799, "b": 6.222, "c": 6.692, "beta": 122.85}, "sites": [["Rb", "2a", 0, 0, 0], ["Rb", "4i", 0.2358, 0, 0.7284], ["Ir", "2d", 0, 0.5, 0.5], ["F", "4i", 0.2945, 0, 0.2029], ["F", "8j", 0.0537, 0.2738, 0.3437]], "relaxed_in": "r²SCAN", "starting_structure": "a calculated one from the Open Quantum Materials Database"}, "ground_state": {"method": "r²SCAN", "program": "dft", "energy_above_hull_meV_per_atom": 10, "magnetic_order": "none"}, "notes_on_the_results": {"notes": ["Without the coupling, the valence edge at the zone-boundary point k = (1, 0, −0.5) has three levels within 93 meV. With it, the second pair of levels there lies 716 meV lower than the first, and the third 789 meV lower. That fits one threefold level which the crystal field has split, with a split-off energy of 750 meV, though the levels' orbitals weren't examined. The coupling has the reverse of its sign in p orbitals, so papers often give this energy a minus sign.", "Without the coupling, the conduction edge isn't a threefold level that lies clear of the other bands, so it gets no split-off energy.", "The remaining notes are on the crystal's structure and ground state.", "The crystal's relaxation began in space group P-1 with 10 atoms in the primitive cell, and ended within 0.03 Å of the higher symmetry of space group C2/m."]}, "run_times": {"this_property": ["r²SCAN+SOC single point with band energies (10 atoms, 48 k-points, with a search for the band edges over many further k-points): 18 s on 16 vCPUs (Intel Xeon)."]}}